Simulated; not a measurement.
{"formula": "LaIn3S6", "space_group": "P2_1/m", "property": "band gap under pressure", "method": {"name": "r²SCAN, from cells of slightly less and more volume with the shape and atoms relaxed, at 0 K", "program": "dft", "known_error": "In our tests of r²SCAN on nine mostly stiff crystals without moments, the gap's dE/d ln V was on average 1.0 eV from the measured one and its dE/dP 7 meV per GPa, though a soft crystal's error per GPa can be many times that."}, "notes": ["The remaining notes are on the crystal's structure and ground state.", "The gap in r²SCAN is typically 20 to 30% too narrow, by our tests."], "values": {"gap_slope_with_pressure_meV_per_GPa": 75.8, "gap_slope_with_log_volume_eV": -5.01, "least_direct_gap_slope_with_log_volume_eV": -4.82, "hydrostatic_bulk_modulus_GPa": 66.1}, "structure": {"cell": {"a": 11.044, "b": 3.921, "c": 11.359, "beta": 113.07}, "sites": [["La", "2e", 0.2094, 0.25, 0.0591], ["In", "2e", 0.3331, 0.25, 0.4487], ["In", "2e", 0.6015, 0.25, 0.1705], ["In", "2e", 0.9814, 0.25, 0.7028], ["S", "2e", 0.1028, 0.25, 0.4513], ["S", "2e", 0.2389, 0.25, 0.7923], ["S", "2e", 0.5585, 0.25, 0.3928], ["S", "2e", 0.5801, 0.25, 0.9246], ["S", "2e", 0.7555, 0.25, 0.7307], ["S", "2e", 0.9634, 0.25, 0.1074]], "relaxed_in": "r²SCAN", "starting_structure": "a calculated one from the Alexandria database"}, "ground_state": {"method": "r²SCAN", "program": "dft", "energy_above_hull_meV_per_atom": 31, "band_gap_eV": 1.5, "magnetic_order": "none"}, "notes_on_the_results": {"notes": ["With 2% less and more volume (steps of 0.02 in ln V), and the shape and atoms relaxed, the pressure changes by +1.41 and −1.23 GPa, which is a bulk modulus of 66.1 GPa. Each 1% of volume changes a by 0.26%, b by 0.24% and c by 0.52%, and the angles too.", "The r²SCAN gap changes by +104 meV when squeezed and by −96 meV when stretched, so dE/d ln V is −5.01 eV and dE/dP is 75.8 meV per GPa.", "The least direct gap changes by +100 meV when squeezed and by −92 meV when stretched, so its dE/d ln V is −4.82 eV and its dE/dP is 73.0 meV per GPa."]}, "run_times": {"this_property": ["r²SCAN relaxation in a fixed cell, 7 runs (20 atoms, 90 k-points): from 32 s (4 steps) to 60 s (6 steps) on 16 vCPUs (Intel Xeon), summing to 4.5 min.", "r²SCAN single point with band energies, 3 runs (20 atoms, 24 k-points, bands at 34 k-points): 11 to 15 s each on 16 vCPUs (Intel Xeon), summing to 39 s.", "Together these used 83 vCPU-minutes."]}}